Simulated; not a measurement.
{"formula": "Ca2BiVO6", "space_group": "Cmc2_1", "property": "point defect", "of": {"defect": "interstitial H"}, "method": {"name": "HSE06 supercell at one k-point, with the atoms held where r²SCAN left them after a search in PBEsol, and corrected for its size", "program": "VASP 6.6.1, with our DFT code for the band gap and the permittivities, and pydefect 0.10.1 for the correction", "known_error": "Hydrogen's levels were 0.09 eV from measured ones on average in eight semiconductors, though in wide gaps it came out deep where a shallow state is also seen."}, "notes": ["Charges from +1 to −3 were calculated, in a supercell of 80 atoms whose images lie 10.5 Å apart. There, at one mean-value k-point, away from Γ, VASP relaxed 17 defect structures with PBEsol, and then, with r²SCAN, the best at each charge that the defect held. A relaxation stops, often at its first step in the second functional, once it is predicted to gain under 4 meV more in the first or 8 meV in the second, and that gain is counted. One that runs out of steps may have up to 50 meV left. The size correction (after Kumagai and Oba) uses a static permittivity of 9.9 to 15.7 by axis.", "The study in r²SCAN has these doubts. A charge more negative than −1 would be unusual for this defect, and isn't counted. Its last electrons may be trapped on the host's atoms beside it. Whether a charge more negative than −1 is stable isn't known, since that turns on an energy that this method can't give. The hybrid ran only on its structures, so a level beside a charge of −2 isn't settled here either.", "Only its likeliest places were calculated, so a lower one may have been missed. Only the nearest neighbours are listed, so longer bonds may be left out."], "caution": "Some of these results are doubtful; see the notes after them.", "values": {"host_band_gap_eV": 4.2, "stable_charges": [1, 0, -1], "further_charges_may_be_stable": true, "transition_levels": [{"charges": "+1/0", "above_valence_band_eV": 2.96, "below_conduction_band_eV": 1.25}, {"charges": "0/-1", "above_valence_band_eV": 3.17, "below_conduction_band_eV": 1.04}]}, "structure": {"cell": {"a": 8.877, "b": 11.937, "c": 5.545}, "sites": [["Ca", "8b", 0.1965, 0.1064, 0], ["Bi", "4a", 0, 0.4099, 0.0139], ["V", "4a", 0, 0.1836, 0.4523], ["O", "4a", 0, 0.0534, 0.3216], ["O", "4a", 0, 0.1825, 0.7621], ["O", "8b", 0.1525, 0.496, 0.7532], ["O", "8b", 0.1559, 0.2475, 0.3343]], "relaxed_in": "r²SCAN", "starting_structure": "a calculated one from the Materials Project"}, "ground_state": {"method": "r²SCAN", "program": "our DFT code", "energy_above_hull_meV_per_atom": 0, "magnetic_order": "none"}, "notes_on_the_results": {"notes": ["VASP then ran HSE06 on five of the defect's structures and on the perfect cell, with the atoms held. Those are the states that were stable in r²SCAN or might become so, and the hybrid hasn't tested any other charge. The valence-band top is the perfect cell's highest level, moved by r²SCAN's step from its k-point to the true top, and the gap of 4.2 eV is HSE06's by our DFT code. These values leave out spin–orbit coupling, which hardly changes the ground state's gap.", "As the Fermi level rises through the gap, the defect's charge seems to go from +1 to 0, then −1, then −2. (+1/0) lies 2.96 eV above the valence-band top and 1.25 eV below the conduction-band bottom. (0/−1) lies 3.17 eV above the valence-band top and 1.04 eV below the conduction-band bottom. (−1/−2) isn't settled, and came out 3.42 eV above the valence-band top and 0.79 eV below the conduction-band bottom.", "Counting from the valence-band top, the study from r²SCAN's energies, in the same gap, has (+1/−1) at 2.89 eV; (−1/−2) at 3.72 eV. Not all of that study's levels are settled.", "At a charge of +1, it has 1 O at 0.99 Å. At a charge of 0, with one unpaired electron and 95% of the atoms' spin on one V, it has 1 O at 0.98 Å. At a charge of −1, it has 1 V at 1.88 Å. At a charge of −2, with one unpaired electron and 92% of the atoms' spin on one V, it has 1 V at 1.84 Å.", "The charge 0 is stable by only 0.10 eV, which is within this method's error, so it may not be stable at all. In such a compound of Bi and V, HSE06's gap may be too wide as well as too narrow, and the levels' depths err with it.", "The remaining notes are on the crystal's structure and ground state.", "Without spin–orbit coupling, a wide gap in r²SCAN of an oxide of Bi is typically within about 10% of the measured edge of absorption."]}, "run_times": {"this_property": ["Our DFT code, r²SCAN single point (20 atoms, 36 k-points): 10 s on 4 vCPUs (AMD EPYC 9R45).", "Our DFT code, HSE06 single point with band energies (20 atoms, 36 k-points, bands at 4 k-points): 1.8 min on 16 vCPUs (AMD EPYC).", "Our DFT code, r²SCAN single point with band energies (20 atoms, 64 k-points, bands at 4 k-points): 21 s on 4 vCPUs (Intel Xeon 6975P-C).", "Our DFT code, r²SCAN DFPT Γ-point phonons, permittivity and Born charges with their ground state (20 atoms, 36 k-points, further k-points of its own for the field's response): 6 s on one H100 GPU.", "pydefect, finite-size charge corrections, 27 runs: 2 to 4 s each on 4 vCPUs, summing to 69 s.", "Its runs, timed or not, include those on the perfect crystal, and the semilocal search for the defect's structures."]}}